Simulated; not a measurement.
{"formula": "Pb4Te3S", "space_group": "P4/mmm", "property": "effective masses", "method": {"name": "r²SCAN+rVV10 without spin–orbit coupling or phonons, as the bare bands' conductivity masses, averaged over each edge's carriers at 300 K", "program": "The DFT code and BoltzTraP2 26.3.1", "known_error": "In our tests on two lead chalcogenides, of whose gaps spin–orbit coupling takes much, masses without it were about four times the measured ones or more."}, "notes": ["A carrier's mass is the harmonic mean over directions.", "The distance to the next band is the least at one k-point, among the states within 0.1 eV of the edge.", "The remaining notes are on the crystal's structure and ground state.", "Without spin–orbit coupling, the gap in r²SCAN+rVV10 of a compound of Pb, Bi or Po can be far wider than the real one, as it is in PbTe and Bi₂Te₃.", "With spin–orbit coupling a gap in r²SCAN+rVV10 is usually too narrow, so it needn't be nearer the real one than the gap without."], "caution": "Some of these results are doubtful; see the notes after them.", "values": {"electron_mass_mₑ": 0.2, "electron_masses_by_direction_mₑ": {"in the ab plane": 0.24, "along c": 0.16}, "electron_density_of_states_mass_mₑ": 0.31, "effective_density_of_conduction_states_at_300_K_per_cm3": 4.2e+18, "conduction_bottom_at": "X", "distance_to_the_next_conduction_band_eV": 0.56, "hole_mass_mₑ": 0.19, "hole_masses_by_direction_mₑ": {"in the ab plane": 0.18, "along c": 0.22}, "hole_density_of_states_mass_mₑ": 0.31, "effective_density_of_valence_states_at_300_K_per_cm3": 4.4e+18, "valence_top_at": "X", "distance_to_the_next_valence_band_eV": 0.09}, "structure": {"cell": {"a": 4.513, "c": 12.705}, "sites": [["Pb", "1a", 0, 0, 0], ["Pb", "1b", 0, 0, 0.5], ["Pb", "2h", 0.5, 0.5, 0.2645], ["Te", "1c", 0.5, 0.5, 0], ["Te", "2g", 0, 0, 0.2515], ["S", "1d", 0.5, 0.5, 0.5]], "relaxed_in": "r²SCAN+rVV10", "starting_structure": "a calculated one from the Alexandria database"}, "ground_state": {"method": "r²SCAN+rVV10", "program": "dft", "energy_above_hull_meV_per_atom": 47, "magnetic_order": "none"}, "notes_on_the_results": {"notes": ["Spin–orbit coupling, which is left out, takes much of HSE06's gap, so the real masses may be far from these, and even several times lighter.", "With spin–orbit coupling HSE06 leaves little or no gap, so the real crystal may be a semimetal without these band edges."]}, "run_times": {"this_property": ["r²SCAN+rVV10 single point with band energies (8 atoms, 100 k-points, bands at 30 k-points): 23 s on 4 vCPUs (Intel Xeon).", "r²SCAN+rVV10 single point with band energies, 5 runs (8 atoms, 100 k-points): from 7 s (bands at 133 k-points) to 32 s (bands at 260 k-points) on 16 vCPUs, summing to 97 s.", "BoltzTraP2, band interpolation and Boltzmann transport (8 atoms, 3 bands, 651 irreducible k-points): 12 s on 4 vCPUs (AMD EPYC).", "Together these used 28 vCPU-minutes."]}}